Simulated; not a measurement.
{"formula": "Ca2MgPt3Si4", "space_group": "P-4m2", "property": "plasma frequency and Fermi velocity", "method": {"name": "r²SCAN", "program": "The DFT code and BoltzTraP2 26.3.1", "known_error": "In our tests on 28 metals, its plasma frequencies missed the measured ones by 13% in the median and were mostly too high, most of all in the magnets Fe and FeSn, at 1.7 and 2.6 times the measured."}, "notes": ["BoltzTraP2 interpolated the bands from 720 irreducible k-points. The sums over the Fermi surface are at 300 K, without spin–orbit coupling. The plasma frequency is Drude's, unscreened. All electrons are taken to have one mean free path λ, which isn't calculated. Correlations that make electrons heavier are left out."], "values": {"plasma_frequency_eV": 5.01, "rms_fermi_velocity_1e5_m_per_s": 6.59, "resistivity_times_mean_free_path_1e-16_ohm_m2": 13.5, "lowest_plasma_frequency_eV": 3.87, "highest_plasma_frequency_eV": 5.49, "resistivity_times_mean_free_path_along_best_axis_1e-16_ohm_m2": 11.5, "resistivity_times_mean_free_path_along_worst_axis_1e-16_ohm_m2": 21.0}, "structure": {"cell": {"a": 4.172, "c": 10.303}, "sites": [["Ca", "2g", 0, 0.5, 0.2557], ["Mg", "1a", 0, 0, 0], ["Pt", "1b", 0.5, 0.5, 0], ["Pt", "2g", 0, 0.5, 0.6199], ["Si", "1c", 0.5, 0.5, 0.5], ["Si", "1d", 0, 0, 0.5], ["Si", "2g", 0, 0.5, 0.8529]], "relaxed_in": "r²SCAN", "starting_structure": "a calculated one from the Alexandria database"}, "ground_state": {"method": "r²SCAN", "program": "dft", "energy_above_hull_meV_per_atom": 41, "magnetic_order": "none"}, "notes_on_the_results": {"notes": ["The plasma frequency is 5.49 eV in the ab plane and 3.87 along c, with a root mean square of 5.01. On their own k-mesh, these sums have 0.40 states per eV and atom at the Fermi level.", "The resistivity times λ is 11.5 × 10⁻¹⁶ Ω m² in the ab plane and 21.0 along c, with a harmonic mean of 13.5."]}, "run_times": {"this_property": ["r²SCAN single point with band energies (10 atoms, 256 k-points, bands at 50 k-points): 24 s on 4 vCPUs (AMD EPYC).", "r²SCAN single point with band energies, 6 runs (10 atoms, 256 k-points): from 14 s (bands at 126 k-points) to 22 s (bands at 720 k-points) on 16 vCPUs (AMD EPYC), summing to 1.7 min.", "BoltzTraP2, band interpolation and Boltzmann transport, 4 runs (10 atoms, 7 bands): from 5 s (288 irreducible k-points) to 8 s (720 irreducible k-points) on 4 vCPUs (AMD EPYC), summing to 26 s.", "Together these used 30 vCPU-minutes."]}}